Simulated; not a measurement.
{"formula": "CsAlF4·2H2O", "space_group": "C2/c", "property": "orbital make-up of the electronic states", "method": {"name": "r²SCAN, with Löwdin's projections of the states", "program": "our DFT code", "known_error": "In our tests on 61 crystals, our DFT code and VASP agreed within 0.05 eV on a centre and 1 point on a share nine times in ten, but another choice of orbitals often changes a share by 10 to 60% of itself, and typically moves a centre by 0.1 eV, or by 0.3 for an early metal's d and 0.7 for a metal's p."}, "notes": ["Our DFT code projects the states on free atoms' orbitals, made orthogonal by Löwdin's method, and our own script averages over energy, so counts and shares are approximate.", "A shell's centre is the mean energy of the middle 80% of its filled states, over all its element's atoms, and its marks are the means around their 10% and 90% points. Its count includes its share of the bonds, so a formally empty shell has one too.", "What a shell has below the lowest energy that is counted, as in the 2s bands of N, O and F, is left out, so its count can be short.", "Energies are from the valence-band top, and states are counted down to −12 eV, or −17 for Cs 5p. A shell may have gaps between its marks, so its centre is a mean and needn't be a level. Weight in a distant band can pull a mark far out, and the centre too.", "The shares of the highest filled and the lowest empty state are means over any states that are degenerate with them. Those within 0.3 eV can differ, since a flatter band nearby can outweigh that state.", "The empty d shell of Cs isn't projected on, so the other atoms' shares take in part of that weight.", "These states are calculated without spin–orbit coupling, which would split Cs 5p.", "The remaining notes are on the crystal's structure and ground state.", "The gap in r²SCAN is typically 20 to 30% too narrow, by our tests."], "caution": "Some of these results are doubtful; see the notes after them.", "structure": {"cell": {"a": 11.498, "b": 6.65, "c": 8.828, "beta": 123.4}, "sites": [["Cs", "4e", 0, 0.2269, 0.25], ["Al", "4c", 0.25, 0.25, 0], ["O", "8f", 0.1425, 0.3423, 0.7517], ["H", "8f", 0.0548, 0.2731, 0.6623], ["H", "8f", 0.1829, 0.4054, 0.689], ["F", "8f", 0.092, 0.1695, 0.9757], ["F", "8f", 0.2313, 0.4964, 0.0709]], "relaxed_in": "r²SCAN", "starting_structure": "a calculated one from the Materials Project"}, "values": {"filled_shells": {"Cs 5p": {"electrons_per_atom": 6.0, "centre_eV": -4.36, "lower_mark_eV": -4.6, "upper_mark_eV": -3.0}, "Al 3p": {"electrons_per_atom": 0.6, "centre_eV": -3.38, "lower_mark_eV": -4.9, "upper_mark_eV": -1.9}, "O 2p": {"electrons_per_atom": 5.1, "centre_eV": -3.04, "lower_mark_eV": -6.6, "upper_mark_eV": -0.2}, "H 1s": {"electrons_per_atom": 0.4, "centre_eV": -6.09, "lower_mark_eV": -6.7, "upper_mark_eV": -3.7}, "F 2p": {"electrons_per_atom": 5.7, "centre_eV": -1.52, "lower_mark_eV": -3.5, "upper_mark_eV": -0.4}}, "shares_within_0.3_eV_of_the_valence_band_top_percent": {"O 2p": 53, "F 2p": 45, "the rest": 2}, "shares_within_0.3_eV_of_the_conduction_band_bottom_percent": {"H 1s": 11, "F 2p": 1, "O 2p": 1, "Al 3p": 1, "the rest": 87}, "shares_of_the_highest_filled_state_percent": {"O 2p": 59, "F 2p": 39, "the rest": 2}, "shares_of_the_lowest_empty_state_percent": {"H 1s": 10, "the rest": 89}}, "ground_state": {"method": "r²SCAN", "program": "our DFT code", "energy_above_hull_meV_per_atom": 0, "magnetic_order": "none"}, "notes_on_the_results": {"notes": ["The highest energy at which Cs 5p holds most of the states is −4.21 eV, with no empty range between that and the next filled states.", "The rest of the states lies in shells that aren't named, such as most elements' outer s, or in no orbital, as between the atoms. At the conduction-band bottom it is so large that the named shells are a poor description. Most metals' empty p shells aren't projected on, so their neighbours' counts and shares take in part of that weight."]}, "run_times": {"this_property": ["Our DFT code, r²SCAN single point with density of states (24 atoms, 5×5×5 k-mesh, 11×11×11 k-mesh for the density of states): 40 s on 16 vCPUs (AMD EPYC)."]}}